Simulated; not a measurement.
{"material": "amorphous Hf₅₆Ta₂₇Al₁₇ oxide", "family": "amorphous high-κ oxides", "design": {"base": "Hf", "second": "Ta", "second_percent": 27, "third": "Al", "third_percent": 17, "fourth": null, "fourth_percent": 0, "nitrogen": 0}, "nominal_atomic_percent": {"Al": 5.57, "Hf": 18.36, "O": 67.21, "Ta": 8.85}, "method": "One cell of this glass, which learned potentials quenched from the melt and DFT then relaxed. One cell's values scatter about the glass's. Springs kept the hot anions from pairing. So fast a quench leaves more disorder than a real glass has, and the composition may really crystallise or unmix. VASP then calculated the cells in r²SCAN+rVV10 at one k-point, without spin. A cell counts as relaxed if no force is over 0.15 eV/Å. A learned potential proposes how the ions follow a strain or a field, and directions in which it slides are pinned. That can leave one cell's modulus a fifth too high. The moduli are Voigt's averages, an upper bound. Neighbours are counted within 1.32 times the cation's usual distance to its three nearest anions, and their means are over the cations. The mean bond length averages each kind of bond's median. The formation energy is from the elements' crystals and molecules, whose runs had their own cutoff and k-meshes, with no correction. The electrons' responses are plain r²SCAN's. The spectrum is of independent electrons on a finer mesh, with the empty bands raised by HSE06's shift. Tauc's line is fitted where α is 30,000 to 200,000 per cm, and no gap is given where it ends well below the cells' lowest transitions. The index is at 633 nm, from ε∞ in a finite field, with that spectrum's dispersion.", "check_against_measurements": {"summary": "Against measurements on dense films and bulk glasses of oxides and oxynitrides, this method's mean error, and its root-mean-square error in a change, were: density 1% low and 5% (45 cases); Young's modulus 18% low and 21% (29 cases); index 1% high and 3% (34 cases); dielectric constant κ 3% low and 37% (76 cases); Tauc gap 13% low and 23% (31 cases, and 1 with no value). Over amorphous materials of all sorts, they were 1% high and 2% for 50 bond lengths, and 1% high and 13% for 53 coordination numbers. No formation energy or thermal conductivity was compared.", "properties": {"density": {"bar": "met", "least_change_taken_as_resolved": "12%"}, "Young's modulus": {"bar": "missed, with an error in a change of 21% (23% among films), against a bar of 11% and 64% for predicting no change", "least_change_taken_as_resolved": "26%"}, "refractive index": {"bar": "missed, with an error in a change of 4.1% among films, against a bar of 3.5% and 19% for predicting no change", "least_change_taken_as_resolved": "7%"}, "dielectric constant κ": {"bar": "missed, with an error in a change of 37% (45% among films), against a bar of 15% and 90% for predicting no change", "least_change_taken_as_resolved": "57%"}, "Tauc gap": {"bar": "missed, with an error in a change of 23%, against a bar of 9% and 39% for predicting no change", "least_change_taken_as_resolved": "26%"}, "mean bond length": {"bar": "missed, with an error in a change of 2.7% among films, against a bar of 2% and 22% for predicting no change", "least_change_taken_as_resolved": "4%"}, "mean coordination number": {"bar": "missed, with an error in a change of 13% (15% among films), against a bar of 10% and 69% for predicting no change", "least_change_taken_as_resolved": "17%"}}}, "atoms_in_the_cell": {"Al": 5, "Hf": 18, "O": 66, "Ta": 9}, "density_g_per_cm3": 8.09, "youngs_modulus_gpa": 140.564, "mean_coordination": 5.875, "mean_bond_length_angstrom": 2.037, "formation_energy_ev_per_atom": -3.424, "static_dielectric_constant": 15.644, "refractive_index": 2.039, "tauc_gap_ev": 5.096, "bulk_modulus_gpa": 124.647, "shear_modulus_gpa": 53.566, "electronic_dielectric_constant": 4.028, "hse06_gap_between_levels_at_gamma_ev": 4.958, "failures": [], "structure_from_the_learned_potential": {"cubic_cell_side_angstrom": 10.761, "positions_angstrom": {"Al": [[0.536, 7.105, 10.286], [4.681, 4.075, 0.411], [7.76, 5.359, 0.841], [8.732, 2.988, 7.755], [5.632, 6.733, 7.772]], "Hf": [[5.768, 3.179, 8.166], [8.343, 7.952, 9.618], [0.652, 1.435, 0.231], [6.674, 7.868, 2.27], [0.524, 3.655, 3.769], [8.941, 0.635, 5.128], [3.868, 2.452, 3.384], [2.517, 8.549, 7.97], [8.773, 6.234, 4.264], [4.14, 0.469, 6.454], [1.258, 8.571, 5.36], [5.465, 9.862, 9.074], [4.002, 7.418, 10.747], [3.104, 1.491, 9.298], [10.191, 10.6, 8.129], [3.311, 10.121, 1.815], [7.067, 8.866, 6.019], [8.726, 10.304, 0.956]], "O": [[0.811, 0.988, 9.032], [2.17, 0.982, 2.839], [0.75, 9.417, 7.37], [9.255, 0.083, 3.074], [8.085, 6.111, 10.109], [6.413, 4.103, 0.661], [5.568, 9.897, 6.93], [5.423, 7.134, 6.034], [5.556, 5.125, 8.36], [4.47, 3.003, 9.81], [9.398, 1.499, 7.11], [4.407, 9.483, 0.037], [5.135, 1.069, 8.551], [7.353, 3.582, 6.886], [9.348, 1.407, 10.695], [2.054, 7.792, 9.76], [8.889, 3.942, 0.966], [1.887, 2.96, 10.197], [4.583, 0.974, 1.918], [7.239, 1.292, 1.477], [4.914, 9.45, 2.939], [2.724, 7.011, 4.338], [9.712, 9.586, 9.748], [3.575, 3.49, 1.674], [10.721, 1.79, 4.255], [4.322, 0.698, 4.52], [2.501, 0.513, 0.225], [5.851, 7.145, 0.568], [0.318, 7.585, 1.199], [7.884, 6.234, 2.338], [4.765, 4.296, 4.181], [5.241, 6.787, 3.213], [2.957, 9.446, 6.019], [2.844, 2.123, 7.297], [1.593, 4.749, 8.032], [4.465, 7.831, 8.653], [2.964, 7.944, 1.624], [0.017, 10.161, 5.021], [0.051, 7.373, 4.011], [3.509, 5.412, 0.15], [7.55, 2.673, 9.164], [7.03, 7.864, 7.97], [7.16, 5.165, 4.822], [7.019, 10.641, 4.778], [8.683, 9.835, 6.666], [7.145, 9.83, 2.169], [2.413, 3.135, 4.643], [9.689, 4.649, 3.609], [3.656, 5.106, 6.33], [5.243, 2.487, 6.289], [10.231, 7.078, 8.858], [1.694, 9.279, 3.284], [8.126, 2.4, 4.76], [3.264, 10.366, 8.402], [1.562, 5.297, 2.55], [9.457, 6.438, 6.195], [8.433, 8.324, 0.858], [0.71, 2.987, 1.705], [7.196, 9.91, 9.941], [0.727, 5.406, 10.622], [7.596, 7.98, 4.296], [9.761, 4.308, 8.096], [5.957, 2.287, 3.525], [1.487, 7.132, 6.818], [0.648, 4.52, 5.739], [0.126, 10.565, 1.347]], "Ta": [[1.852, 4.318, 0.772], [6.008, 0.302, 3.075], [10.703, 5.757, 7.415], [2.319, 3.891, 6.553], [6.58, 3.409, 5.046], [0.475, 0.151, 3.269], [7.855, 2.606, 0.324], [4.397, 6.153, 4.691], [1.402, 7.238, 2.651]]}}, "structure_relaxed_by_dft": {"cubic_cell_side_angstrom": 10.738, "positions_angstrom": {"Al": [[0.528, 7.111, 10.276], [4.674, 4.072, 0.392], [7.755, 5.344, 0.835], [8.706, 2.984, 7.754], [5.629, 6.719, 7.76]], "Hf": [[5.747, 3.163, 8.141], [8.325, 7.932, 9.604], [0.65, 1.431, 0.232], [6.665, 7.854, 2.263], [0.509, 3.653, 3.755], [8.926, 0.649, 5.117], [3.855, 2.438, 3.366], [2.525, 8.502, 7.954], [8.749, 6.236, 4.257], [4.097, 0.444, 6.427], [1.222, 8.562, 5.374], [5.467, 9.84, 9.045], [3.991, 7.406, 10.724], [3.083, 1.472, 9.268], [10.167, 10.577, 8.109], [3.319, 10.097, 1.793], [7.053, 8.86, 6.007], [8.718, 10.276, 0.956]], "O": [[0.829, 0.978, 9.005], [2.169, 0.992, 2.818], [0.754, 9.383, 7.361], [9.24, 0.061, 3.083], [8.057, 6.086, 10.068], [6.403, 4.092, 0.661], [5.563, 9.901, 6.908], [5.418, 7.143, 6.028], [5.559, 5.114, 8.353], [4.444, 3.006, 9.771], [9.384, 1.508, 7.094], [4.399, 9.465, 0.036], [5.118, 1.064, 8.547], [7.339, 3.565, 6.861], [9.33, 1.393, 10.665], [2.05, 7.795, 9.755], [8.891, 3.938, 0.958], [1.874, 2.947, 10.172], [4.579, 0.969, 1.899], [7.235, 1.292, 1.503], [4.915, 9.417, 2.924], [2.72, 6.973, 4.335], [9.702, 9.567, 9.735], [3.567, 3.485, 1.655], [10.687, 1.788, 4.238], [4.305, 0.685, 4.494], [2.493, 0.503, 0.222], [5.847, 7.137, 0.55], [0.312, 7.567, 1.213], [7.878, 6.218, 2.33], [4.749, 4.276, 4.163], [5.226, 6.765, 3.19], [2.949, 9.417, 5.996], [2.829, 2.095, 7.264], [1.6, 4.733, 8.015], [4.456, 7.807, 8.638], [2.961, 7.922, 1.634], [0.028, 10.175, 5.038], [0.032, 7.374, 4.018], [3.5, 5.406, 0.139], [7.527, 2.657, 9.142], [6.997, 7.882, 7.973], [7.113, 5.187, 4.825], [7.008, 10.619, 4.771], [8.678, 9.81, 6.659], [7.139, 9.804, 2.153], [2.398, 3.133, 4.62], [9.638, 4.625, 3.63], [3.672, 5.092, 6.322], [5.225, 2.484, 6.261], [10.207, 7.073, 8.848], [1.683, 9.255, 3.294], [8.111, 2.399, 4.714], [3.266, 10.324, 8.376], [1.534, 5.282, 2.543], [9.423, 6.43, 6.196], [8.428, 8.295, 0.86], [0.7, 2.977, 1.701], [7.189, 9.9, 9.943], [0.732, 5.413, 10.588], [7.574, 7.977, 4.277], [9.741, 4.295, 8.106], [5.934, 2.284, 3.508], [1.479, 7.103, 6.813], [0.641, 4.516, 5.73], [0.137, 10.536, 1.344]], "Ta": [[1.847, 4.311, 0.765], [6.011, 0.304, 3.064], [10.683, 5.739, 7.409], [2.324, 3.872, 6.527], [6.559, 3.406, 5.027], [0.483, 0.149, 3.263], [7.843, 2.599, 0.33], [4.407, 6.136, 4.684], [1.402, 7.227, 2.664]]}}, "run_times": ["melt and quench on the learned potential PET-MAD-S 1.6 (with VASP's single points, to correct its pressure), 6 runs (97 to 98 atoms): 3,229 to 3,578 s each on 4 vCPUs (Intel Xeon).", "r²SCAN+rVV10 relaxation in VASP, 6 runs (97 to 98 atoms): 219 to 1,880 s each on 16 vCPUs (AMD EPYC, Intel Xeon).", "r²SCAN response to a field in VASP, 4 runs (97 to 98 atoms): 876 to 1,807 s each on 16 vCPUs (AMD EPYC, Intel Xeon).", "r²SCAN+rVV10 force constants in VASP, 4 runs (97 to 98 atoms): 476 to 848 s each on 16 vCPUs (AMD EPYC, Intel Xeon).", "r²SCAN+rVV10 elastic constants in VASP, 6 runs (97 to 98 atoms): 1,050 to 1,612 s each on 16 vCPUs (AMD EPYC).", "HSE06 levels in VASP, 4 runs (97 to 98 atoms): 165 to 293 s each on 16 vCPUs (AMD EPYC, Intel Xeon).", "r²SCAN optical spectrum in VASP, 4 runs (97 to 98 atoms): 483 to 753 s each on 16 vCPUs (AMD EPYC)."]}